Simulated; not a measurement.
{"fragment": "Cl", "formula": "Cl", "face": "C49-TiSi₂(021)", "about": "Part of a network of reactions for the thermal atomic layer deposition of TiSi2 on itself. The slab was cut from the crystal at rev-vdW-DF2's lattice (a = 3.537, b = 13.585, c = 3.572 Å), and is 8.6 Å thick, with its lowest 56% of atoms held and Si outermost. In rev-vdW-DF2 it had the lowest surface energy, by only 0.1%, of 34 endings of 9 low-index faces that aren't polar, each in its smallest cell, at chemical potentials midway between those of the film's equilibria with its two neighbouring solids. In rev-vdW-DF2's tests of this slab with Cl, CO and an adatom, a finer k-mesh than the energies' moved an energy of adsorption by up to 0.010 eV (0.7%), a wider cell (where the site was the same) by 0.01 eV (0.8%), and more held layers by 0.04 eV (3.3%), where the percentages are of those energies' mean size. By rev-vdW-DF2's static energies this ending would take up more Si even at the film's Si-poor limit, so a lone fragment here binds to a face that would probably be partly covered. The solid TiSi2 of a cycle's reactions is the usual form, against which this one's static energy is -0.015 eV an atom in rev-vdW-DF2. The film is taken to be this form of the crystal, though it may grow in another, or be amorphous.", "method": "Plane-wave PAW DFT. rev-vdW-DF2 made the structures and vibrations, from starts that learned potentials proposed, and r²SCAN+rVV10, optB88-vdW and RPBE are single points on those structures. optB88-vdW is close kin to rev-vdW-DF2, so their agreement shows little, and RPBE has no dispersion, so it binds large fragments too weakly. A star marks what is adsorbed. Each fragment is alone in its cell on a clean face, where a film that grows is crowded and rough. Energies are electronic, with no zero-point energy unless they say so. The slab is Ti30Si60, with its lowest 50 atoms held, in a cell of 1.36 nm² by 22.5 Å, with a dipole correction. Its k-mesh is 2×2 shifted for structures and 3×3 for energies, which are extrapolated from a Gaussian smearing of 0.2 eV. Each energy had a search for lower electronic states. rev-vdW-DF2's also tested for a magnet, and the other methods have spin only where it found one. Free molecules and solids were relaxed in rev-vdW-DF2 too, in cells and meshes of their own, and each method has one cutoff for them and the slab. Atoms count as bonded within 1.22 times the sum of their covalent radii plus 0.1 Å, and hollows of different stacking aren't told apart. Wavenumbers are with the slab held still, so by the reduced mass the stretch of a bond to one of its atoms is too low, by up to about half where that atom is much the lighter.", "search": "The learned potential PET-MAD relaxed 32 starts, which were made by docking it at random sites. Another learned potential relaxed 48 more starts. DFT relaxed 2 of the proposed structures.", "known_errors": ["Against 9 binding energies of H, O and small molecules on Ru, Rh and Ir, derived from measurements, the mean absolute error was 0.33 eV (29% of the mean size) in rev-vdW-DF2, 0.49 (43%) in r²SCAN+rVV10, 0.33 (29%) in optB88-vdW and 0.29 (25%) in RPBE. In rev-vdW-DF2, all of them were too strong. RPBE's error is mostly that of NH₃ and two alkanes, which it binds too weakly or not at all. In rev-vdW-DF2, 7 differences between them of over 0.2 eV (0.61 on average) were 25% off, and 100% had the right sign. So rev-vdW-DF2 missed our pass mark (0.2 eV and 25%, with differences under 50% off and 85% right in sign). Trends between faces are barely tested. No measured case had a halogen, a precursor or a large ligand, or was on Mo or a compound.", "A random 75 early fragments were searched again, about three times as hard and from another seed. In rev-vdW-DF2 that found a state over 0.1 eV lower (3% of a mean formation energy) in 6 of them, by at most 0.8 eV. The larger ones among them had had about 50 to 65 starts on PET-MAD, where later ones have 112."], "adsorption_energy_eV": {"reaction": "Cl(g) → Cl*", "unpaired_electrons_in_the_gas": 1, "rev-vdW-DF2": -3.77, "r²SCAN+rVV10": -3.86, "optB88-vdW": -3.72, "RPBE": -3.24, "range": "0.62 eV, 17% of their mean size (0.14 eV without RPBE)", "signs": "agree"}, "formation_energy_eV": {"reaction": "HCl(g) → Cl* + 0.5 H2(g)", "rev-vdW-DF2": -1.5, "r²SCAN+rVV10": -1.59, "optB88-vdW": -1.52, "RPBE": -1.04, "range": "0.55 eV, 39% of their mean size (0.09 eV without RPBE)", "signs": "agree"}, "desorption": {"about": "Whole, by detailed balance with an ideal gas, assuming that every collision sticks with no barrier, on 15 sites a nm². It may react sooner. The adsorbate's atoms vibrate harmonically on a rigid slab, with imaginary modes and those under 50 cm⁻¹ raised to that, which understates the entropy of what is loosely bound.", "°C": [200, 300, 400], "rev-vdW-DF2_zero_point_change_on_adsorbing_eV": 0.03, "free_energy_of_adsorption_at_10_Pa_eV": {"rev-vdW-DF2": [-2.76, -2.55, -2.34], "r²SCAN+rVV10": [-2.85, -2.64, -2.43], "optB88-vdW": [-2.7, -2.49, -2.29], "RPBE": [-2.22, -2.01, -1.8]}, "log10_rate_constant_per_s": {"rev-vdW-DF2": [-25.3, -18.3, -13.5], "r²SCAN+rVV10": [-26.2, -19.1, -14.1], "optB88-vdW": [-24.7, -17.8, -13.1], "RPBE": [-19.5, -13.6, -9.5], "range": [6.7, 5.5, 4.6], "range_without_RPBE": [1.5, 1.3, 1.0]}}, "in_rev-vdW-DF2": {"bonded": "Cl to 1 Si and 1 Ti", "bonds_to_the_slab_Å": {"Cl1–Si(s)": [2.18], "Cl1–Ti(s)": [2.57]}, "bader_charge_e": -0.72, "work_function_eV": {"clean": 4.95, "with_it": 4.89}, "d_band_centre_of_the_bonded_atoms_when_clean_eV": 1.01, "largest_move_of_a_slab_atom_Å": 0.31, "wavenumbers_cm-1": "104 143 281", "poses_and_their_eV_above_it_on_the_structures_mesh": [["Cl to 1 Si and 1 Ti", 0.0], ["Cl to 1 Si and 2 Ti", 0.2]], "structure_Å": "Cl1 0.00 0.00 1.19; Ti(s) 0.90 1.04 -0.98; Si(s) -0.91 -1.05 -0.49"}, "run_times": ["a search for a fragment's poses with the learned potential PET-MAD (91 atoms): 76 s on 16 vCPUs (AMD EPYC).", "relaxations with a learned potential, and not DFT (91 atoms): 4 s on one shared H100.", "rev-vdW-DF2 relaxation of a slab, 3 runs (90 to 91 atoms): 52 to 165 s each on 16 vCPUs (AMD EPYC, Intel Xeon).", "rev-vdW-DF2 single point on a slab, with a search for lower electronic states, 3 runs (90 to 91 atoms): 19 to 258 s each on 16 vCPUs (AMD EPYC).", "r²SCAN+rVV10 single point on a slab, with a search for lower electronic states, 2 runs (90 to 91 atoms): 239 to 278 s each on 16 vCPUs (Intel Xeon).", "optB88-vdW single point on a slab, with a search for lower electronic states, 2 runs (90 to 91 atoms): 46 to 109 s each on 16 vCPUs (AMD EPYC, Intel Xeon).", "RPBE single point on a slab, with a search for lower electronic states, 2 runs (90 to 91 atoms): 59 to 107 s each on 16 vCPUs (Intel Xeon).", "rev-vdW-DF2 force constants of an adsorbate by finite differences in the DFT code (91 atoms): 72 s on 16 vCPUs (AMD EPYC)."]}